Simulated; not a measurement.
{"formula": "IrIn3", "space_group": "Pnma", "property": "core-level binding energy in X-ray photoemission", "of": {"line": "Ir 4f7/2"}, "method": {"name": "HSE06 without the valence electrons' spin–orbit coupling, with a core electron lifted to the Fermi level on one atom in a supercell of 32 atoms, and the valence electrons relaxed (ΔSCF)", "program": "dft", "known_error": "In our tests without moments, this calculation in HSE06 put 15 measured lines of elements past Ti too low by 0.4 to 2.8 eV, so only differences between one element's crystals should be set against measurements."}, "notes": ["The energies are the calculation's own, with no measured line to set their scale. In the supercell, the DFT code's search for a lower state of the electrons was off. Satellites, vibrations and surfaces are left out."], "values": {"binding_energy_from_the_fermi_level_eV": 59.24, "counted_from": "the Fermi level"}, "structure": {"cell": {"a": 7.494, "b": 8.349, "c": 5.345}, "sites": [["Ir", "4c", 0.1281, 0.25, 0.0624], ["In", "4c", 0.4914, 0.25, 0.918], ["In", "8d", 0.1686, 0.5537, 0.8634]], "relaxed_in": "r²SCAN", "starting_structure": "a calculated one from the Materials Project"}, "ground_state": {"method": "r²SCAN", "program": "dft", "energy_above_hull_meV_per_atom": 0, "magnetic_order": "none"}, "notes_on_the_results": {"notes": ["The same calculation in plain r²SCAN gives 60.23 eV. Part of that difference is the core's own, and alike in all of the element's crystals."]}, "run_times": {"this_property": ["HSE06 single point (16 atoms, 90 k-points): 3.7 min on 16 vCPUs (AMD EPYC).", "HSE06 ΔSCF core-level binding energy from a ground state and a spin-polarised core-hole run (32 atoms, 45 k-points): 56 min on 32 vCPUs (Intel Xeon).", "r²SCAN single point (16 atoms, 90 k-points): 32 s on 4 vCPUs (Intel Xeon).", "r²SCAN ΔSCF core-level binding energy from a ground state and a spin-polarised core-hole run (32 atoms, 45 k-points): 78 s on 16 vCPUs (AMD EPYC).", "Together these used 31 vCPU-hours."]}}